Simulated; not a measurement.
{"formula": "Rh2AuSn4", "space_group": "R-3m", "property": "Bader charges", "method": {"name": "r²SCAN, with Bader's analysis of the density", "program": "our DFT code", "known_error": "In our tests on over 100 crystals, our DFT code's and VASP's mean charges of an element differed by 0.01 e in the median, and by about 0.3 e at most, in perchlorates, where our DFT code's match a calculation with all the electrons."}, "notes": ["Sites are numbered by element in the order of the structure's list, and are given only where an element's atoms differ by 0.05 e or more.", "A Bader charge is not an oxidation state: in a salt it's usually smaller, and in an alloy it also counts how the atoms share the space.", "Our own script averages the atoms' charges, and gives any maximum of the density on a bond between two like atoms of a non-metal or metalloid to those atoms.", "Electrons between the atoms, as in an electride, count as an atom's unless the density has a maximum there.", "The values leave out spin–orbit coupling."], "values": {"mean_charges_e": {"Rh": -0.86, "Au": -0.7, "Sn": 0.61}, "charges_of_unlike_sites_e": {"Sn1": 0.53, "Sn2": 0.68}, "mean_basin_volumes_Å3": {"Rh": 20.1, "Au": 24.0, "Sn": 20.7}}, "structure": {"cell": {"a": 4.251, "c": 28.135}, "sites": [["Rh", "6c", 0, 0, 0.0982], ["Au", "3a", 0, 0, 0], ["Sn", "6c", 0, 0, 0.1981], ["Sn", "6c", 0, 0, 0.3873]], "relaxed_in": "r²SCAN", "starting_structure": "a calculated one from the Alexandria database"}, "ground_state": {"method": "r²SCAN", "program": "our DFT code", "energy_above_hull_meV_per_atom": 8, "magnetic_order": "none"}, "run_times": {"this_property": ["Our DFT code, r²SCAN single point with Bader charges (7 atoms, 722 k-points): 24 s on 4 vCPUs (AMD EPYC)."]}}